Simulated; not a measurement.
{"formula": "TiF", "space_group": "P3m1", "property": "relaxed structure and formation energy", "method": {"name": "r²SCAN+U+rVV10 (U = 1.4 eV on Ti)", "program": "dft", "known_error": "On oxides and halides with a U in our tests, it missed measured formation enthalpies by 0.03 eV per atom and volumes by 2% on average; but in 131 F-rich crystals, r²SCAN+rVV10, mostly without a U, made every volume smaller than the measured one, by 6% on average. Its competing phases and elements may have used any of our builds. Put on one zero, their energies agreed within 0.13 meV per atom in nine of ten, but about one magnetic run in fifty ended in another state."}, "notes": ["A learned potential took the relaxation's first steps, and DFT finished it. No distortion of lower symmetry was looked for, except any that an order of spins or orbitals brings, so the crystal may be unstable against one.", "The hull is built from a list of measured and predicted phases of these elements, in the same method. Most of those were relaxed by a learned potential and then loosely by DFT, which in a few left the potential's cell as it was.", "The energies of the metals with a U, and of O₂, F₂ and Cl₂, each have a shift that is fitted to measured formation enthalpies.", "In our tests on fluorides of Cr and Co, the method favoured the metal's higher valence by about 0.2 eV per metal atom, which bears on the energy above the hull.", "A label such as Ti1 counts that element's sites, in the structure's order.", "The formation energy is relative to Ti's fitted energy and F₂'s fitted energy.", "r²SCAN+U+rVV10 can choose the wrong magnetic order, or give one to a crystal that really has none.", "A U can give moments to a compound with one d electron that really has none, as it does the metal SrVO₃, and VO₂, whose ions really pair."], "caution": "Some of these results are doubtful; see the notes after them.", "values": {"formation_energy_eV_per_atom": -2.222, "energy_above_hull_meV_per_atom": 319, "band_gap_eV": 0.0, "states_at_fermi_level_per_eV_per_atom": 0.14, "unenhanced_sommerfeld_coefficient_mJ_per_K2_per_mol_of_atoms": 0.33, "density_g_per_cm3": 4.09, "volume_Å3_per_atom": 13.57, "magnetic_order": "ferrimagnetic", "kind_of_order_is_decided_in_this_method": false, "net_moment_μB_per_formula_unit": 0.02, "dimensions_of_bonding": 2, "is_polar": true, "nearest_neighbours_Å": {"Ti–F": 2.1}, "neighbours": {"Ti1": "3 F at 2.10 Å and 9 Ti (3 at 2.90 and 6 at 2.97 Å)", "Ti2": "3 F at 2.12 Å and 9 Ti (3 at 2.90 and 6 at 2.97 Å)", "F1": "3 Ti at 2.12 Å", "F2": "3 Ti at 2.10 Å"}, "lowest_mixture_of_other_formulas": [{"formula": "TiF2", "space_group": "Fm-3m", "share_of_atoms": 0.75, "formation_energy_eV_per_atom": -3.388, "structure_is_from": "the Materials Project"}, {"formula": "Ti", "share_of_atoms": 0.25}], "energy_above_that_mixture_meV_per_atom": 319}, "structure": {"cell": {"a": 2.969, "c": 7.113}, "sites": [["Ti", "1a", 0, 0, 0], ["Ti", "1b", "1/3", "2/3", 0.3293], ["F", "1a", 0, 0, 0.5045], ["F", "1c", "2/3", "1/3", 0.8288]], "relaxed_in": "r²SCAN+U+rVV10 (U = 1.4 eV on Ti)", "before_relaxation": {"source": "a calculated one from the Alexandria database", "space_group": "P3m1", "cell": {"a": 2.948, "c": 7.567}, "sites": [["Ti", "1a", 0, 0, 0], ["Ti", "1b", "1/3", "2/3", 0.2896], ["F", "1a", 0, 0, 0.4602], ["F", "1c", "2/3", "1/3", 0.8358]]}}, "notes_on_the_results": {"notes": ["The states at the Fermi level are averaged over about 0.1 eV. Its bands overlap so little that this average may be what gives it most of them, so they and the Sommerfeld coefficient are only rough.", "Another order lies about as low in the rougher runs, and the net moment is small, so the kind of order isn't decided.", "Through its 3 F, each Ti shares corners with 6 Ti (Ti–F–Ti 89 to 90°).", "The strongest bonds, judged by their lengths, form layers, and the shortest contact between those is F–F at 2.87 Å.", "Another structure of this formula, one from Alexandria in space group C2/m, lies 35 meV per atom below the crystal. That structure has a formation energy of −2.257 eV per atom and 13.4 Å³ per atom, and is listed with 4 atoms in its primitive cell. On its own mesh of k-points, that structure's gap is 0.2 eV in r²SCAN+U+rVV10 (a full calculation may find another magnetic order, and a gap that differs by about 1 eV).", "The lowest calculated mixture of competing phases rests on the fitted energy of Ti, with which that metal's compounds are usually off by 0.1 eV for each of its atoms, and seldom by over 0.3. Alloys and other metal-rich compounds of Ti are left out in r²SCAN+U+rVV10, and one of them might lower the mixture.", "Its opposed Ti moments are equal, as in an antiferromagnet, and it counts as ferrimagnetic only because no symmetry relates their sites.", "Occupations of the d shells' natural orbitals, out of 1 for each spin, with U = 1.4 eV on Ti: Ti1, majority 0.73, 0.46 × 2, 0.22 × 2 and minority 0.19 × 2, 0.09, 0.08 × 2; Ti2, majority 0.68, 0.49 × 2, 0.22 × 2 and minority 0.17 × 2, 0.11 × 2, 0.07.", "The electrons with a U may settle in several states, and this is the lowest that a search found in this cell.", "It has no gap, as the valence and conduction bands overlap, by at least 0.15 eV.", "The crystal comes out as a metal with its U, which suits insulators: a U favours moments, and an order of charges or orbitals that would open a gap can be missed."]}, "run_times": {"relaxation_and_ground_state": ["The learned potential PET-MAD, first guess at the structure, which DFT may not use (4 atoms): 10 s on 4 vCPUs (Intel Xeon).", "r²SCAN+U+rVV10 single point, 2 runs (spin-polarised): 28 s (8 atoms, 200 k-points, light settings) and 54 s (4 atoms, 243 k-points) on 4 vCPUs (Intel Xeon).", "r²SCAN+U+rVV10 single point, 2 runs (16 atoms, 144 k-points, spin-polarised, light settings): 78 s to 1.8 min each on 16 vCPUs (Intel Xeon).", "r²SCAN+U+rVV10 relaxation, 5 runs (spin-polarised): from 15 s (4 atoms, 845 k-points, 9 steps) to 1.8 min (8 atoms, 2,304 k-points, 3 steps) on 16 vCPUs, summing to 4.1 min.", "r²SCAN+U+rVV10 relaxation (4 atoms, 882 k-points, 10 steps): 23 s on 4 vCPUs (Intel Xeon).", "r²SCAN+U+rVV10 single point, 15 runs (light settings): from 5 s (4 atoms, 400 k-points) to 19 s (4 atoms, 147 k-points, spin-polarised) on 4 vCPUs (Intel Xeon), summing to 2.7 min.", "r²SCAN+U+rVV10 search for the lowest filling of the orbitals (4 atoms, 50 k-points, spin-polarised, light settings): 12 s on 4 vCPUs (Intel Xeon).", "r²SCAN+U+rVV10 single point with band energies, 3 runs (4 atoms, 4,608 k-points, spin-polarised): from 10 s (bands at 6 k-points) to 23 s (bands at 1,429 k-points) on 16 vCPUs, summing to 53 s.", "Together these used 2.5 vCPU-hours."]}}